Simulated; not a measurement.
{"formula": "Sc6CoRu", "space_group": "I4/mmm", "property": "electric field gradients and quadrupole couplings", "method": {"name": "r²SCAN", "program": "dft", "known_error": "In our tests on 74 crystals, none a known magnet or with a U, 83 quadrupole couplings lay typically 10% from the measured ones, but small ones can be far off, and in four salts with nearly degenerate d orbitals Fe's Mössbauer splittings were mostly 1.6 to 3 times too large."}, "notes": ["The gradients are for atoms at rest. Vzz is the tensor's principal value of largest size. A coupling is the size of eQVzz/h, for the isotope's tabulated quadrupole moment Q (Stone, IAEA, INDC(NDS)-0833, 2021). A site's number counts its element's sites in the structure's order.", "The gradients are those of the magnetic state, whose order, uneven filling of the orbitals or slight distortion can give a site a gradient or an asymmetry that the structure's symmetry forbids. Where it makes a site's atoms differ, the largest is given. An NQR line leaves out the hyperfine field of that order, which would split it.", "The remaining notes are on the crystal's structure and ground state.", "r²SCAN puts the magnetic metals Cr, Fe and Co too low in energy beside many of their compounds, so one that has been made can seem unstable, most of all where that element is among its competing phases.", "r²SCAN can give a metal moments that are too large, or that the real one lacks, and can choose the wrong order."], "caution": "Some of these results are doubtful; see the notes after them.", "structure": {"cell": {"a": 4.588, "c": 15.771}, "sites": [["Sc", "4e", 0, 0, 0.2518], ["Sc", "8g", 0, 0.5, 0.0958], ["Co", "2a", 0, 0, 0], ["Ru", "2b", 0, 0, 0.5]], "relaxed_in": "r²SCAN", "starting_structure": "a calculated one from the Alexandria database"}, "values": {"sites": {"Sc1": {"Vzz_1e21_V_per_m2": 0.63, "asymmetry": 0.0, "Vzz_axis": "along c", "isotope": "45Sc", "quadrupole_coupling_size_MHz": 3.36, "highest_NQR_line_MHz": 0.72}, "Sc2": {"Vzz_1e21_V_per_m2": -0.97, "asymmetry": 0.4, "Vzz_axis": "at right angles to c", "isotope": "45Sc", "quadrupole_coupling_size_MHz": 5.16, "highest_NQR_line_MHz": 1.09}, "Co": {"Vzz_1e21_V_per_m2": 1.28, "asymmetry": 0.0, "isotope": "59Co", "quadrupole_coupling_size_MHz": 13.0, "highest_NQR_line_MHz": 2.79}, "Ru": {"Vzz_1e21_V_per_m2": 0.69, "asymmetry": 0.0, "isotope": "101Ru", "quadrupole_coupling_size_MHz": 7.7, "highest_NQR_line_MHz": 2.31}}}, "ground_state": {"method": "r²SCAN", "program": "dft", "energy_above_hull_meV_per_atom": 33, "magnetic_order": "ferromagnetic"}, "notes_on_the_results": {"notes": ["At Co and Ru, a coarser mesh of k-points may change the gradient by up to a quarter, or by 0.04 × 10²¹ V/m² where it is small."]}, "run_times": {"this_property": ["r²SCAN single point with electric field gradients, 2 runs (8 atoms, spin-polarised): 30 s (1,125 k-points) and 68 s (2,700 k-points) on 16 vCPUs (AMD EPYC)."]}}